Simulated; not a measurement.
{"formula": "Ge2ON2", "space_group": "Cmc2_1", "property": "relaxed structure and formation energy", "method": {"name": "r²SCAN", "program": "our DFT code", "known_error": "On compounds other than oxides and halides in our tests, it missed measured formation enthalpies by 0.06 eV per atom and volumes by 1.6% on average. Its competing phases and elements may have used one too. Put on one zero, their energies agreed within 0.13 meV per atom in nine of ten, but about one magnetic run in fifty ended in another state."}, "notes": ["A learned potential took the relaxation's first steps, and DFT finished it. No distortion of lower symmetry was looked for, except any that an order of spins or orbitals brings, so the crystal may be unstable against one.", "The hull is built from a list of measured and predicted phases of these elements, in the same method. Most of those were relaxed by a learned potential and then loosely by DFT, which in a few left the potential's cell as it was.", "The formation energy is relative to diamond Ge, O₂ molecules and N₂ molecules.", "The gap in r²SCAN is typically 20 to 30% too narrow, by our tests."], "values": {"formation_energy_eV_per_atom": -0.656, "energy_above_hull_meV_per_atom": 4, "cohesive_energy_eV_per_atom": 4.69, "band_gap_eV": 3.39, "gap_is_direct": false, "least_direct_gap_eV": 3.52, "density_g_per_cm3": 4.55, "volume_Å3_per_atom": 13.8, "magnetic_order": "none", "dimensions_of_bonding": 3, "is_polar": true, "nearest_neighbours_Å": {"Ge–O": 1.76, "Ge–N": 1.82}, "neighbours": {"Ge": "1 O at 1.76 Å and 3 N (1 at 1.82 and 2 at 1.83 Å) [GeON₃ tetrahedron, angles 105 to 115°]", "O": "2 Ge at 1.76 Å (137° apart)", "N": "3 Ge (1 at 1.82 and 2 at 1.83 Å)"}, "shortest_distances_of_other_pairs_Å": {"Ge–Ge": 3.12}, "lowest_mixture_of_other_formulas": [{"formula": "Ge3N4", "space_group": "P6_3/m", "share_of_atoms": 0.7, "formation_energy_eV_per_atom": -0.164, "structure_is_from": "the Materials Project"}, {"formula": "GeO2", "space_group": "P4_2/mnm", "share_of_atoms": 0.3, "formation_energy_eV_per_atom": -1.818, "structure_is_from": "the Materials Project"}], "energy_above_that_mixture_meV_per_atom": 4}, "measured": ["Measured at an unlisted temperature: a = 9.312 Å, b = 5.755 Å and c = 5.105 Å (Jorgensen et al., Acta Crystallographica B, 1979; COD 1001224). The relaxed volume is 0.9% larger. In the measured cell, the relaxed fractional coordinates put every atom within 0.06 Å of its measured place.", "Measured: volume 13.68 Å³/atom (diffraction)."], "structure": {"cell": {"a": 9.33, "b": 5.775, "c": 5.124}, "sites": [["Ge", "8b", 0.1751, 0.1542, 0], ["O", "4a", 0, 0.2404, 0.0817], ["N", "8b", 0.2083, 0.1283, 0.6508]], "relaxed_in": "r²SCAN", "before_relaxation": {"source": "a measured one from the Crystallography Open Database", "space_group": "Cmc2_1", "cell": {"a": 9.312, "b": 5.755, "c": 5.105}, "sites": [["Ge", "8b", 0.173, 0.149, 0], ["O", "4a", 0, 0.246, 0.091], ["N", "8b", 0.205, 0.136, 0.655]]}}, "notes_on_the_results": {"notes": ["Through its 1 O and 3 N, Ge shares corners with 7 Ge (Ge–N/O–Ge 117 to 137°).", "Only estimates put some other structures of this formula higher, so one may still be lower. They rest partly on a stored DFT result in VASP's r²SCAN, shifted by a fit to the scale of our DFT code's r²SCAN, and partly on structures that a learned potential relaxed, and DFT didn't. Of those with another symmetry than this one, the nearest are in space groups Imm2 and I4_1/amd, and are estimated to lie about 30 and 80 meV per atom higher.", "The relaxed crystal is itself among the listed phases, one from the Materials Project, and the Materials Project or the COD lists a sample in its space group.", "No moments survive from a start with parallel spins.", "The band gap is indirect, from a point near k = (1, 0.07, 0) to Γ. The least direct gap lies at Γ. Here k is in the reciprocal axes of the conventional cell."]}, "run_times": {"relaxation_and_ground_state": ["Our DFT code, r²SCAN single point, 2 runs (10 atoms): 11 s (72 k-points, spin-polarised) and 15 s (256 k-points) on 4 vCPUs (AMD EPYC).", "Our DFT code, r²SCAN relaxation (10 atoms, 72 k-points, 6 steps): 13 s on 4 vCPUs (AMD EPYC).", "Our DFT code, r²SCAN single point with band energies, 3 runs (10 atoms, 72 k-points): from 8 s (bands at 8 k-points) to 17 s (bands at 84 k-points) on 4 vCPUs (AMD EPYC), summing to 33 s.", "Together these used 4.8 vCPU-minutes."]}}